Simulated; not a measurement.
{"formula": "CdS", "space_group": "P6_3mc", "property": "a first look at the phonon spectrum and its stability", "method": {"name": "harmonic phonons in a learned potential, starting from the crystal as relaxed in r²SCAN+rVV10", "program": "the learned potential PET-OMat", "settings": {"potential": "PET-OMat"}, "run_in": "PET-OMat", "by_quantity": ["standard entropy: PET-OMat, harmonic, on a structure that the potential relaxed and DFT didn't, at 298 K", "heat capacity: PET-OMat, harmonic, at constant volume, on a structure that the potential relaxed and DFT didn't, at 298 K", "highest phonon at Γ without LO–TO splitting: PET-OMat, harmonic, on a structure that the potential relaxed and DFT didn't"], "in_general": "The potential, and not DFT, relaxes the crystal. Force constants come from moving each atom in a supercell. A potential has no electric fields or spins, so the LO–TO splitting is missing. In PET-MAD, 14 of 217 non-magnetic crystals known at room temperature have imaginary modes, and nine in ten of the stable ones' entropies lie within 8% of measured ones (CRC Handbook; Robie and Hemingway, 1995). The potential gives the forces, and no DFT is run. Our own scripts relax the crystal, and find the force constants and frequencies at the calculated wavevectors. phonopy interpolates, and the scripts sum over its modes."}, "notes": ["Dispersion: every mode's frequency in cm⁻¹ along three lines from Γ, in the reciprocal axes of the conventional cell, up to the wave that doubles the primitive cell. A point with * is interpolated."], "structure": {"cell": {"a": 4.146, "c": 6.731}, "sites": [["Cd", "2b", "1/3", "2/3", 0], ["S", "2b", "1/3", "2/3", 0.3773]], "relaxed_in": "r²SCAN+rVV10", "starting_structure": "a measured one from the Crystallography Open Database"}, "values": {"has_no_imaginary_phonon_by_a_learned_potential": true, "lowest_optical_phonon_at_Γ_(negative_if_imaginary)_by_a_learned_potential_in_cm⁻¹": 44, "highest_phonon_at_Γ_without_the_LO_shift_by_a_learned_potential_in_cm⁻¹": 281, "lowest_phonon_among_the_waves_that_double_the_cell_(negative_if_imaginary)_by_a_learned_potential_in_cm⁻¹": 36, "most_imaginary_phonon_(negative_or_0_if_there_is_none)_by_a_learned_potential_in_cm⁻¹": 0, "top_of_the_phonon_spectrum_by_a_learned_potential_in_cm⁻¹": 288, "mean_phonon_frequency_by_a_learned_potential_in_cm⁻¹": 165, "ratio_of_the_lowest_phonon_gap's_upper_edge_to_its_lower_(1_if_there_is_no_gap)_by_a_learned_potential": 1.56, "zero-point_energy_by_a_learned_potential_in_meV_per_atom": 30.7, "vibrational_entropy_at_298_K_by_a_learned_potential_in_J/(K·mol_of_atoms)": 37.1, "harmonic_heat_capacity_at_298_K_by_a_learned_potential_in_J/(K·mol_of_atoms)": 23.3}, "notes_on_the_results": {"notes": ["Harmonic phonons in the learned potential PET-OMat, which learned PBE, from moving each atom in a supercell at least 16 Å across. The potential itself relaxed the crystal, to 26.16 Å³ per atom, and every value here is for that structure, which DFT didn't relax. The potential has no electric fields, so a polar insulator's LO–TO splitting is missing, and the top of its spectrum may be too low.", "Stability: no mode is imaginary at the wavevectors that were calculated, and the interpolation finds none between them, though it can miss a weak instability to a uniform strain.", "At Γ the optical modes are at 44 (×2), 129, 212, 219 (×2), 232 (×2) and 281 cm⁻¹. The whole spectrum's top is 288 cm⁻¹.", "On the zone's boundary, where a wave doubles the cell, the lowest mode at each point is 36 cm⁻¹ at A, 42 cm⁻¹ at M and 50 cm⁻¹ at L. The softest has 82% of its kinetic energy on Cd and 18% on S, and moves the atoms mostly perpendicular to c. Cd moves furthest.", "Branches, with each element's share of their kinetic energy: 6 from 0 to 136 cm⁻¹ (90% Cd, 10% S); 6 from 212 to 288 cm⁻¹ (90% S, 10% Cd). The gap between them is 76 cm⁻¹ wide, and the frequency of its upper edge is 1.56 times that of its lower edge.", "The mean frequency is 165 cm⁻¹. By element it is 94 for Cd and 235 for S. At 298 K the root-mean-square displacement along one axis, averaged over all directions, is 0.133 Å for Cd and 0.117 Å for S.", "The zero-point energy is 30.7 meV per atom, and the vibrational free energy, with it, is −32 meV per atom at 298 K, −178 at 600 K and −430 at 1000 K. At 298 K the entropy is 37.1 and the heat capacity at constant volume 23.3 J/(K·mol of atoms), which is 93% of 3R. These leave out anharmonicity, thermal expansion and any part of the electrons or spins.", "Along (ζ, 0, 0), ζ = 0: 0 (×3), 44 (×2), 129, 212, 219 (×2), 232 (×2), 281; ζ = 1/8*: 18, 19, 45, 46, 58, 126, 215, 222, 236, 241, 246, 280; ζ = 1/4: 34, 39, 52, 70, 86, 126, 223, 228, 245, 258, 275, 281; ζ = 3/8*: 41, 53, 56, 70, 112, 130, 232, 233, 252, 262, 273, 287; ζ = 1/2: 42, 55, 59, 69, 122, 133, 235, 240, 255, 260, 272, 282.", "Along (ζ, ζ, 0), ζ = 0: as above; ζ = 1/6*: 43, 46, 61, 71, 91, 126, 226, 237, 249, 259, 275, 282; ζ = 1/4: 57, 59, 68, 70, 114, 128, 239, 248, 259, 260, 270, 280; ζ = 1/3*: 64, 64, 65 (×2), 123 (×2), 250 (×2), 258, 263 (×2), 280; ζ = 1/2: 42, 55, 59, 69, 122, 133, 235, 240, 255, 260, 272, 282.", "Along (0, 0, ζ), ζ = 0: as above; ζ = 1/8*: 11 (×2), 27, 44 (×2), 127, 220 (×2), 231, 232 (×2), 282; ζ = 1/4: 21 (×2), 42 (×2), 51, 120, 221 (×2), 230 (×2), 263, 280; ζ = 3/8*: 29 (×2), 40 (×2), 73, 110, 223 (×2), 228 (×2), 277, 279; ζ = 1/2: 36 (×4), 94 (×2), 226 (×4), 279 (×2)."]}, "run_times": {"this_calculation": ["The learned potential PET-OMat, relaxation, and finite-displacement phonons in a supercell (256 atoms, 24 displacements): 27 s on 4 vCPUs (AMD EPYC).", "phonopy, phonon spectrum and thermal properties from given force constants (4 atoms): 2 s on 4 vCPUs (AMD EPYC).", "phonopy, phonon dispersion from given force constants (4 atoms): 2 s on 4 vCPUs (AMD EPYC).", "Together these used 2.1 vCPU-minutes."]}}